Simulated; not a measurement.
{"material": "amorphous SiO₂/largely crystalline HfO₂ with an oxide layer of 50% C and 50% Ta", "family": "dipole layers between amorphous silica and largely crystalline hafnia", "design": {"dopant": "Ta", "codopant": "C", "share": 50}, "added_cations_1e14_per_cm2": {"C": 3.63, "Ta": 3.63}, "method": "Learned potentials made this structure. NEP89 quenched the two films, and PET-MAD relaxed them, and then, with every mass set to 25 u, melted the middle of the stack at 5000 K, held it at 3200 K for 4.5 ps, cooled it to 1400 K in 9 ps and then to 100 K, and relaxed it. r²SCAN at 500 eV (PAW, Γ point, dipole correction) then relaxed it for up to 12 steps, towards 0.12 eV/Å. Atoms tagged 0 stayed where the potentials put them, and those tagged 2 moved as one body. The undoped stacks' and crystalline oxides' values were calculated beforehand in the DFT code, with the same PAW files. A threshold shift is the vacuum step of a blank, which is the same stack with a layer of HfO₂, less this stack's. In trials with C alone, no chain of bonds joined the silica to the hafnia in 12 of 16 cells. The shift of such a cell is that of two separate faces with the oxide between them, and not of a bonded gate stack. About half of the carbon was free CO₂.", "check_against_measurements": "This method missed its check: for six elements, differences between mean shifts were 0.32 V off, where 0.25 was allowed and predicting no change gives 0.44. That supports a large change's direction, and not its size. The other quantities are unchecked.", "limits": "There is no silicon channel, gate metal or fixed charge, and the layer was put at the interface by hand. The potentials have no explicit long-range electrostatics. PET-MAD's energies favour large dipoles more than r²SCAN's do, so it probably exaggerates differences between layers. The slab's free faces can set its gap. The melt's height is fixed by an assumed volume for each oxide, which the added thickness mostly repeats.", "note": "This is one small glass. Its step scatters from glass to glass by 0.6 to 1.2 V, depending on the layer, so only the mean of many is a prediction. A state's shares are as the DFT code divides it among the atoms, and another division would give other shares.", "zero_of_the_shifts": "The blank only adds HfO₂ to HfO₂, which should shift nothing, yet its vacuum step lies 0.26 ± 0.05 V from that of the stack with no layer, for an unknown cause. So the zero of these shifts is unsure by about that much, and those from the blank were mostly more negative than the measured ones.", "threshold_shift_of_all_cells_V": {"mean": -0.28, "standard_error": 0.088, "cells": 122, "mean_from_the_stack_with_no_layer": -0.017}, "r2SCAN": {"vacuum_step_hafnia_less_silica_eV": -0.814, "slab_gap_eV": 3.861, "highest_filled_state_shares": {"O": 0.96, "Si": 0.0, "Hf": 0.04, "Ta": 0.0, "C": 0.0}, "lowest_empty_state_shares": {"O": 0.38, "Si": 0.0, "Hf": 0.22, "Ta": 0.41, "C": 0.0}, "threshold_shift_V": -0.68, "largest_force_left_eV_per_angstrom": 0.449, "dopants": {"C": {"effective_coordination_number": 2.23, "oxygen_bond_angstrom": 1.191, "share_of_its_oxygens_on_Si": 0.0, "share_of_its_oxygens_on_Hf": 0.33}, "Ta": {"effective_coordination_number": 4.7, "oxygen_bond_angstrom": 1.918, "share_of_its_oxygens_on_Si": 0.06, "share_of_its_oxygens_on_Hf": 0.89}}, "Si_O_Si_bridges": 47, "oxygens_on_one_Si": 2, "O_O_bonds": 0}, "HSE06_on_that_structure": {"vacuum_step_hafnia_less_silica_eV": -0.911, "slab_gap_eV": 4.954}, "structure_from_the_learned_potentials": {"cell_angstrom": [10.5, 10.5, 30.0], "elements": "O Si Si O O Si Si O O Si O O Si O O O O O Si O O O O O O O O O Si O O Si O O O Si Si O O O Si O O O Si O O Si O O Si Si Si O Si O O O O Si O O Si Si Si O Si Si O O O O Hf Hf O Hf Hf O O O Hf Hf O O O O O O O O O O Hf O O O Hf Hf Hf O O O O O O Hf O Hf O O O O O O O O O Hf Hf Hf O O O Hf O O O Hf O O Hf Hf Hf O O Hf O O Hf O O Hf O Hf O O Ta O Ta O C C O O O O O Ta O O O C Ta O O O O C O O", "tags": "10001011111010010011000010101010111011110000100001011100011010100010011012111211221212221212222112122111222112121122222121111112121121222211112211111111111111111111111111", "positions_angstrom": [[10.452, 0.081, 10.011], [2.773, 7.508, 6.063], [5.548, 6.995, 6.867], [3.584, 1.217, 7.808], [2.681, 2.05, 10.053], [3.217, 6.475, 8.573], [10.397, 4.84, 10.496], [2.629, 3.486, 12.312], [4.03, 10.361, 10.301], [4.349, 10.398, 11.937], [8.274, 2.518, 9.185], [2.497, 7.604, 7.662], [2.207, 2.019, 12.869], [8.548, 8.969, 5.905], [0.393, 4.509, 6.641], [2.05, 7.374, 12.308], [6.854, 7.806, 7.379], [10.115, 5.268, 9.004], [3.894, 1.221, 9.399], [3.616, 9.238, 12.812], [9.142, 8.653, 8.475], [6.147, 5.694, 6.105], [2.276, 0.732, 5.675], [8.913, 0.657, 7.442], [1.233, 4.017, 10.293], [10.33, 0.14, 5.298], [0.784, 1.544, 12.175], [8.212, 4.478, 7.349], [10.486, 0.19, 11.655], [4.796, 1.503, 5.525], [9.182, 4.031, 11.177], [2.027, 4.667, 6.595], [2.772, 6.634, 10.092], [8.871, 0.01, 12.042], [5.241, 2.089, 9.725], [0.05, 9.358, 8.895], [5.376, 3.703, 9.535], [3.574, 1.181, 12.574], [6.006, 10.406, 12.042], [0.873, 9.592, 12.449], [6.69, 4.342, 6.806], [7.545, 0.778, 5.181], [4.416, 7.71, 5.91], [2.776, 3.269, 6.185], [7.414, 0.484, 11.392], [5.593, 3.934, 7.948], [2.401, 5.958, 5.627], [9.656, 5.201, 7.457], [9.346, 6.672, 6.846], [7.43, 2.086, 11.63], [8.824, 0.057, 5.91], [2.682, 3.537, 10.689], [1.437, 7.177, 10.842], [0.854, 8.283, 9.824], [1.202, 10.078, 6.003], [2.55, 5.073, 8.083], [4.798, 6.534, 8.227], [0.203, 6.202, 11.259], [4.019, 4.315, 10.174], [6.364, 1.635, 5.938], [6.667, 4.246, 10.341], [6.475, 1.238, 7.521], [7.906, 3.231, 10.607], [3.366, 1.736, 6.292], [7.773, 1.135, 8.504], [0.888, 9.844, 7.593], [2.075, 8.72, 13.161], [8.456, 7.984, 7.171], [6.737, 3.186, 5.693], [1.678, 8.427, 14.685], [7.439, 0.161, 9.778], [1.851, 8.677, 5.409], [5.489, 4.113, 17.444], [4.667, 2.222, 24.393], [9.286, 2.818, 16.569], [8.211, 3.986, 20.624], [1.992, 8.89, 19.49], [2.916, 1.073, 24.817], [6.06, 7.629, 20.742], [9.862, 5.001, 21.252], [2.914, 10.139, 23.289], [6.419, 10.138, 23.288], [9.704, 9.175, 16.355], [4.666, 3.475, 22.811], [0.942, 4.425, 19.223], [6.419, 8.765, 24.758], [9.917, 8.764, 24.769], [8.178, 8.727, 22.806], [1.264, 4.426, 16.149], [2.914, 6.326, 24.818], [4.915, 0.905, 19.788], [4.667, 0.75, 23.002], [9.914, 4.884, 23.294], [8.166, 6.002, 22.998], [6.418, 1.073, 24.816], [3.046, 5.153, 21.198], [7.974, 8.371, 20.706], [4.666, 7.472, 24.39], [0.501, 7.802, 16.201], [1.158, 8.726, 22.806], [8.169, 3.477, 22.809], [9.39, 9.98, 21.054], [2.705, 2.346, 20.544], [6.636, 10.081, 21.183], [1.166, 0.753, 23.001], [2.913, 4.886, 23.296], [4.665, 6.0, 23.003], [1.163, 5.737, 20.711], [8.539, 4.378, 18.704], [6.418, 3.514, 24.764], [1.615, 8.205, 17.661], [8.168, 0.753, 22.998], [2.97, 9.884, 21.179], [0.732, 7.523, 20.186], [1.165, 3.475, 22.814], [2.912, 8.765, 24.758], [6.416, 6.324, 24.816], [8.168, 2.22, 24.391], [6.416, 4.886, 23.293], [4.771, 2.657, 20.732], [4.667, 8.725, 22.806], [9.751, 2.285, 20.296], [3.932, 9.52, 18.643], [4.748, 9.302, 20.566], [5.883, 5.945, 18.518], [6.98, 2.33, 20.556], [8.344, 6.843, 19.527], [8.168, 7.472, 24.389], [1.116, 0.276, 19.385], [9.912, 3.512, 24.767], [8.242, 0.784, 20.103], [10.33, 4.309, 17.56], [1.163, 7.473, 24.39], [3.289, 1.274, 16.845], [9.913, 6.321, 24.818], [9.917, 10.134, 23.291], [9.916, 1.069, 24.819], [1.164, 6.001, 23.002], [4.844, 6.013, 20.312], [6.399, 4.819, 21.175], [5.51, 6.559, 12.322], [7.873, 9.726, 16.972], [2.916, 3.515, 24.769], [1.165, 2.219, 24.396], [4.593, 4.015, 19.351], [4.323, 6.467, 14.313], [1.11, 2.073, 19.651], [8.655, 1.137, 17.962], [4.736, 0.596, 17.791], [9.71, 4.844, 14.244], [8.741, 4.22, 14.096], [8.313, 8.42, 14.094], [7.777, 3.602, 13.95], [7.425, 7.762, 16.869], [5.829, 2.211, 17.695], [9.758, 6.196, 17.03], [1.99, 2.156, 14.477], [2.358, 2.893, 16.166], [8.196, 1.042, 15.832], [3.924, 3.883, 16.24], [9.138, 7.669, 13.788], [4.906, 6.515, 13.311], [7.757, 6.217, 17.782], [3.546, 7.528, 20.09], [7.485, 9.16, 14.429], [7.764, 9.565, 19.007], [5.898, 10.142, 16.744], [8.708, 1.716, 16.762], [7.078, 4.88, 16.556], [1.179, 2.455, 17.756]]}, "structure_after_r2SCAN": {"cell_angstrom": [10.5, 10.5, 30.0], "elements": "O Si Si O O Si Si O O Si O O Si O O O O O Si O O O O O O O O O Si O O Si O O O Si Si O O O Si O O O Si O O Si O O Si Si Si O Si O O O O Si O O Si Si Si O Si Si O O O O Hf Hf O Hf Hf O O O Hf Hf O O O O O O O O O O Hf O O O Hf Hf Hf O O O O O O Hf O Hf O O O O O O O O O Hf Hf Hf O O O Hf O O O Hf O O Hf Hf Hf O O Hf O O Hf O O Hf O Hf O O Ta O Ta O C C O O O O O Ta O O O C Ta O O O O C O O", "tags": "10001011111010010011000010101010111011110000100001011100011010100010011012111211221212221212222112122111222112121122222121111112121121222211112211111111111111111111111111", "positions_angstrom": [[10.509, 0.105, 9.989], [2.773, 7.508, 6.063], [5.548, 6.995, 6.867], [3.584, 1.217, 7.808], [2.704, 2.072, 10.034], [3.217, 6.475, 8.573], [10.411, 4.856, 10.499], [2.728, 3.499, 12.284], [4.091, 10.378, 10.266], [4.439, 10.41, 11.892], [8.268, 2.525, 9.177], [2.497, 7.604, 7.662], [2.292, 2.049, 12.866], [8.548, 8.969, 5.905], [0.393, 4.509, 6.641], [2.056, 7.385, 12.311], [6.854, 7.806, 7.379], [10.115, 5.268, 9.004], [3.92, 1.241, 9.389], [3.756, 9.192, 12.709], [9.142, 8.653, 8.475], [6.147, 5.694, 6.105], [2.276, 0.732, 5.675], [8.913, 0.657, 7.442], [1.253, 4.041, 10.316], [10.33, 0.14, 5.298], [0.851, 1.595, 12.183], [8.212, 4.478, 7.349], [10.58, 0.238, 11.632], [4.796, 1.503, 5.525], [9.199, 4.041, 11.168], [2.027, 4.667, 6.595], [2.774, 6.646, 10.09], [8.969, 0.041, 12.019], [5.264, 2.106, 9.732], [0.05, 9.358, 8.895], [5.395, 3.717, 9.536], [3.622, 1.157, 12.552], [6.084, 10.432, 12.029], [1.015, 9.654, 12.386], [6.69, 4.342, 6.806], [7.545, 0.778, 5.181], [4.416, 7.71, 5.91], [2.776, 3.269, 6.185], [7.495, 0.499, 11.398], [5.593, 3.934, 7.948], [2.401, 5.958, 5.627], [9.656, 5.201, 7.457], [9.346, 6.672, 6.846], [7.498, 2.101, 11.647], [8.824, 0.057, 5.91], [2.71, 3.559, 10.67], [1.442, 7.187, 10.847], [0.846, 8.28, 9.822], [1.202, 10.078, 6.003], [2.55, 5.073, 8.083], [4.798, 6.534, 8.227], [0.205, 6.218, 11.261], [4.036, 4.343, 10.139], [6.364, 1.635, 5.938], [6.684, 4.254, 10.344], [6.475, 1.238, 7.521], [7.927, 3.245, 10.604], [3.366, 1.736, 6.292], [7.773, 1.135, 8.504], [0.888, 9.844, 7.593], [2.207, 8.764, 13.091], [8.456, 7.984, 7.171], [6.737, 3.186, 5.693], [1.932, 8.572, 14.644], [7.486, 0.168, 9.784], [1.851, 8.677, 5.409], [5.779, 4.503, 17.347], [5.136, 2.626, 24.322], [9.613, 3.185, 16.506], [8.652, 4.368, 20.562], [2.422, 9.27, 19.462], [3.385, 1.478, 24.746], [6.514, 8.017, 20.698], [10.312, 5.376, 21.18], [3.383, 10.544, 23.218], [6.888, 10.542, 23.216], [10.09, 9.576, 16.341], [5.136, 3.879, 22.74], [1.365, 4.78, 19.125], [6.888, 9.169, 24.686], [10.386, 9.168, 24.698], [8.647, 9.131, 22.735], [1.537, 4.679, 15.99], [3.383, 6.73, 24.747], [5.389, 1.284, 19.688], [5.136, 1.154, 22.931], [10.383, 5.288, 23.222], [8.635, 6.407, 22.927], [6.887, 1.477, 24.745], [3.508, 5.541, 21.124], [8.429, 8.735, 20.643], [5.135, 7.877, 24.318], [0.822, 8.142, 16.243], [1.627, 9.131, 22.735], [8.638, 3.881, 22.738], [9.831, 10.364, 20.965], [3.141, 2.732, 20.447], [7.102, 10.473, 21.118], [1.635, 1.158, 22.929], [3.382, 5.29, 23.225], [5.134, 6.404, 22.932], [1.614, 6.073, 20.637], [8.925, 4.754, 18.627], [6.887, 3.919, 24.693], [2.002, 8.582, 17.643], [8.638, 1.158, 22.926], [3.437, 10.288, 21.114], [1.194, 7.864, 20.149], [1.634, 3.88, 22.742], [3.381, 9.17, 24.686], [6.885, 6.729, 24.745], [8.638, 2.624, 24.32], [6.885, 5.291, 23.222], [5.214, 3.015, 20.668], [5.136, 9.129, 22.735], [10.162, 2.667, 20.243], [4.327, 9.914, 18.584], [5.201, 9.69, 20.491], [6.248, 6.349, 18.443], [7.406, 2.725, 20.512], [8.746, 7.203, 19.444], [8.637, 7.877, 24.318], [1.528, 0.657, 19.358], [10.381, 3.917, 24.696], [8.644, 1.15, 20.05], [10.694, 4.644, 17.486], [1.632, 7.878, 24.319], [3.635, 1.582, 16.786], [10.382, 6.725, 24.747], [10.386, 10.539, 23.22], [10.385, 1.474, 24.747], [1.633, 6.405, 22.931], [5.294, 6.406, 20.277], [6.873, 5.24, 21.107], [6.421, 7.294, 13.584], [8.256, 10.084, 16.928], [3.385, 3.919, 24.698], [1.634, 2.624, 24.324], [5.05, 4.386, 19.306], [4.876, 6.932, 15.289], [1.522, 2.456, 19.593], [8.987, 1.521, 17.903], [5.124, 0.969, 17.702], [9.353, 4.944, 14.146], [8.262, 4.597, 13.949], [8.686, 8.726, 14.154], [7.172, 4.259, 13.717], [7.816, 8.11, 16.78], [6.163, 2.617, 17.556], [10.132, 6.538, 16.973], [2.156, 2.251, 14.469], [2.641, 3.154, 16.063], [8.568, 1.388, 15.759], [4.19, 4.177, 16.175], [9.483, 7.924, 13.901], [5.648, 7.118, 14.436], [8.11, 6.569, 17.723], [4.013, 7.931, 20.023], [7.882, 9.526, 14.424], [8.18, 9.914, 18.954], [6.284, 10.499, 16.671], [9.053, 2.076, 16.694], [7.406, 5.233, 16.499], [1.525, 2.777, 17.683]]}, "run_times": ["melt and quench of 2 cells with the learned potential PET-MAD, 64 runs (170 atoms): 2,721 to 7,234 s each on 4 vCPUs (AMD EPYC, Intel Xeon).", "r²SCAN relaxation, 125 runs (170 atoms): 143 to 1,451 s each on 16 vCPUs (AMD EPYC, Intel Xeon).", "HSE06 single point, 4 runs (170 atoms): 526 to 774 s each on 16 vCPUs (AMD EPYC, Intel Xeon)."]}